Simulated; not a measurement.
{"formula": "Li3InBr6", "space_group": "C2/c", "property": "band gap", "method": {"name": "HSE06, without phonons or spin–orbit coupling, but for the values that name the coupling", "program": "dft", "known_error": "In our tests on 31 oxides and halides of Zn, Cd, Ga, In, Ge, Sn or Sb, HSE06's gap was nearly always narrower than the measured one, by 0.55 eV on average."}, "notes": ["Coordinates of k are in the reciprocal axes of the conventional cell."], "structure": {"cell": {"a": 6.699, "b": 11.599, "c": 12.857, "beta": 100.45}, "sites": [["Li", "4e", 0, 0.5905, 0.25], ["Li", "8f", 0.2395, 0.4202, 0.4995], ["In", "4c", 0.25, 0.25, 0], ["Br", "8f", 0.1193, 0.2525, 0.6204], ["Br", "8f", 0.1278, 0.4162, 0.1232], ["Br", "8f", 0.1336, 0.0852, 0.1219]], "relaxed_in": "r²SCAN+rVV10", "starting_structure": "a calculated one from the Materials Project"}, "values": {"band_gap_eV": 3.91, "gap_type": "indirect", "valence_top_at": "zone-boundary point k = (0, 1, 0)", "conduction_bottom_at": "Γ", "least_direct_gap_eV": 3.98, "least_direct_gap_at": "Γ", "band_gap_with_spin_orbit_eV": 3.84}, "ground_state": {"method": "r²SCAN+rVV10", "program": "dft", "energy_above_hull_meV_per_atom": 3, "band_gap_eV": 3.26, "magnetic_order": "none"}, "notes_on_the_results": {"notes": ["The gap with spin–orbit coupling is HSE06's, less the 0.07 eV that the coupling takes from the gap in r²SCAN on this structure.", "In r²SCAN the coupling makes the gap direct."]}, "run_times": {"this_property": ["HSE06 single point with band energies (20 atoms, 12 k-points, bands at 6 k-points): 14 s on 16 vCPUs (AMD EPYC).", "r²SCAN single point (20 atoms, 24 k-points): 20 s on 4 vCPUs (Intel Xeon).", "r²SCAN single point (20 atoms, 108 k-points): 7 s on 16 vCPUs (AMD EPYC).", "r²SCAN single point with band energies, 2 runs (20 atoms, 24 k-points): 7 s (bands at 55 k-points) and 7 s (bands at 27 k-points) on 16 vCPUs.", "r²SCAN+SOC single point with band energies (20 atoms, 24 k-points, with a search for the band edges over many further k-points): 18 s on 16 vCPUs (AMD EPYC).", "Together these used 15 vCPU-minutes.", "Of these, the runs added for a study of the band edges with spin–orbit coupling (methods run: r²SCAN, r²SCAN+SOC) used 12 vCPU-minutes.", "A calculation may also rest on runs that weren't added for it."]}}